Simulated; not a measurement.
{"material": "amorphous Hf₆₁La₃₉ oxynitride with 39% N", "nominal_atomic_percent": {"Hf": 24.3, "La": 15.54, "N": 23.46, "O": 36.7}, "how_its_cells_were_made": "The learned potential PET-MAD-S 1.6 cooled 6 melts of about 100 atoms (starting temperature 4400 to 4500 K) at 98 to 99 K/ps, with its pressure corrected to DFT's, to 45% of their starting temperature, and then to 300 K in a few ps. VASP, in r²SCAN+rVV10 without spin, then relaxed each glass's atoms and volume at 0 K. Springs kept the hot anions from pairing. So fast a quench leaves more disorder than a real glass has, and the composition may really crystallise or unmix.", "cell": "Number 6 of 6. One cell's values scatter about the glass's.", "atoms_in_the_cell": {"Hf": 24, "La": 15, "N": 23, "O": 36}, "structure": {"method": "A learned potential's quench, last relaxed in r²SCAN+rVV10 by our DFT code.", "cubic_cell_side_angstrom": 11.279, "positions_angstrom": {"Hf": [[8.01, 6.49, 7.7], [0.37, 6.04, 7.36], [5.9, 4.43, 2.16], [9.27, 4.76, 4.9], [7.55, 7.11, 3.18], [2.67, 3.77, 2.29], [7.18, 10.53, 3.28], [2.01, 0.79, 8.4], [3.71, 2.61, 10.82], [1.39, 4.93, 10.62], [8.39, 10.77, 9.29], [9.87, 7.03, 10.1], [10.12, 1.7, 2.57], [6.15, 4.99, 5.36], [6.25, 4.77, 10.02], [0.35, 2.73, 5.41], [1.89, 8.76, 5.89], [2.29, 5.46, 4.96], [1.21, 10.61, 3.15], [4.93, 11.15, 9.24], [3.96, 6.41, 0.93], [11.07, 9.18, 8.02], [10.17, 8.1, 5.05], [1.31, 0.74, 0.23]], "La": [[4.15, 10.81, 1.5], [9.28, 4.73, 1.39], [0.66, 7.09, 2.41], [7.16, 2.05, 7.29], [9.85, 9.51, 0.99], [4.8, 1.33, 4.42], [9.58, 0.04, 5.55], [2.24, 9.0, 10.35], [3.72, 3.43, 7.56], [6.23, 9.54, 6.32], [4.37, 7.86, 3.79], [7.3, 1.67, 0.18], [4.18, 7.03, 7.98], [6.41, 8.36, 11.13], [10.53, 2.82, 8.56]], "N": [[5.5, 2.63, 9.72], [4.04, 4.34, 0.75], [7.33, 4.72, 3.67], [9.91, 7.43, 7.25], [1.22, 2.12, 7.08], [9.53, 6.49, 3.82], [8.05, 5.8, 9.61], [5.82, 6.48, 2.01], [7.53, 8.92, 2.08], [7.86, 4.9, 6.46], [3.11, 0.44, 10.31], [2.8, 5.99, 2.84], [2.43, 2.05, 1.21], [1.8, 10.14, 1.16], [7.08, 4.04, 0.59], [6.72, 11.05, 8.17], [0.07, 9.65, 5.84], [2.38, 3.45, 9.62], [11.16, 5.39, 9.33], [0.96, 7.02, 5.15], [11.0, 4.58, 6.09], [10.0, 6.92, 0.78], [11.13, 8.74, 10.0]], "O": [[1.9, 3.58, 4.29], [10.88, 9.09, 3.19], [4.16, 8.49, 1.01], [4.49, 3.33, 3.23], [5.35, 10.01, 3.98], [6.45, 7.66, 7.63], [6.48, 7.2, 4.81], [0.1, 1.02, 4.17], [9.75, 10.69, 7.88], [9.63, 2.23, 6.34], [2.33, 5.3, 7.06], [0.42, 1.14, 9.73], [8.81, 0.43, 3.14], [5.12, 6.44, 10.42], [8.39, 8.75, 9.89], [2.27, 9.01, 3.86], [2.29, 6.68, 10.98], [2.92, 0.32, 3.53], [4.42, 9.23, 9.16], [6.11, 0.76, 2.36], [0.82, 4.56, 1.22], [9.54, 2.53, 0.89], [8.41, 9.24, 4.87], [3.94, 8.6, 6.16], [7.01, 0.44, 5.31], [1.6, 10.21, 8.04], [10.12, 3.45, 3.58], [3.94, 0.91, 7.63], [5.42, 5.03, 8.08], [5.5, 3.13, 5.91], [11.17, 0.32, 1.65], [8.75, 11.16, 11.22], [4.24, 5.81, 5.37], [5.88, 10.83, 11.0], [8.54, 1.68, 9.17], [1.55, 7.76, 7.75]]}}, "density": {"method": "The volume that VASP's r²SCAN+rVV10 gave after the learned potential's quench.", "known_error": "It was 4% from the measured density (root mean square) in 45 oxide glasses and dense films.", "g_per_cm3": 8.41}, "thermal_conductivity": {"method": "Calculated by the harmonic theory of Allen and Feldman, in r²SCAN+rVV10 without spin, by our plane-wave PAW DFT code. That relaxed the cell's atoms again at its volume, to 0.003 eV/Å, and found its force constants by perturbation theory, at 500 eV and Γ. They were interpolated to 4×4×4 wavevectors, with the long-ranged forces of the Born charges. A mode's diffusivity sums its couplings to the others by the heat flux, and we gave that sum's delta function a Gaussian's standard deviation of 0.94 meV, which is four spacings of the lower half of the modes. The modes have Bose–Einstein statistics, and the structure is frozen at every temperature. Anharmonicity, the long free paths of sound waves, any electrons' heat and a film's interfaces are left out.", "known_error": "It usually reads low, and it failed its check on films. For about 55 bulk oxide glasses at room temperature, it gave a median 0.8 of the measured value, and 0.65 to 1.1 for eight in ten. About a quarter of those were measured as diffusivities, which we multiplied by our own heat capacities. For 19 oxide and nitride films the median was 0.8 too, but that range was 0.5 to 1.6, and it predicted the changes between one laboratory's films no better than assuming none. In–Zn and In–Ga–Zn oxides read 0.45 to 0.75, and no oxide of Hf or Zr could be checked. Other temperatures are nearly unchecked, and the cold values can be much lower still, as Si₃N₄'s was at 100 K.", "at_300_k_w_per_m_k": 0.789, "along_x_y_and_z_at_300_k_w_per_m_k": [0.788, 0.822, 0.756], "by_temperature_w_per_m_k": {"100 K": 0.431, "150 K": 0.57, "200 K": 0.67, "250 K": 0.74, "300 K": 0.789, "400 K": 0.849, "500 K": 0.881, "600 K": 0.901}}, "dielectric_response": {"method": "Perturbation theory in r²SCAN+rVV10 by our DFT code, on a shifted 2×2×2 mesh, with the ions' part from the harmonic modes at Γ. One soft mode can dominate that part in a cell.", "known_error": "These weren't themselves checked against measurements. In 356 oxide cells both constants were a median 2% above those of a method in VASP, whose static constant erred by about 25% against measured oxides. That one was 1.6 to 1.8 times too high for five of nine films with much La or Zr, and only 0.4 to 0.6 of the four highest measured constants, those of Nb₂O₅, SrTa₂O₆, LaLuO₃ and a bismuth borate.", "electronic_dielectric_constant": 5.52, "static_dielectric_constant": 30.0, "mean_born_charges_e": {"Hf": 4.61, "La": 4.26, "N": -3.31, "O": -2.74}}, "run_times": ["r²SCAN+rVV10 relaxation, perturbation theory with a field and Allen–Feldman sums in our DFT code (98 atoms): 842 s on 16 vCPUs (AMD EPYC)."]}